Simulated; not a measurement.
{"formula": "YSc2Pt2In3", "space_group": "Amm2", "property": "electric field gradients and quadrupole couplings", "method": {"name": "r²SCAN", "program": "dft", "known_error": "These runs use's own PAW data, which differ from the ground state's."}, "notes": ["The gradients are for atoms at rest. Vzz is the tensor's principal value of largest size. A coupling is the size of eQVzz/h, for the isotope's tabulated quadrupole moment Q (Stone, IAEA, INDC(NDS)-0833, 2021). A site's number counts its element's sites in the structure's order.", "Spin–orbit coupling is left out, which can move the gradients at and beside Pt and In. In our tests it moved some heavy elements' by next to nothing, and Bi's in Bi₂Se₃ by over half.", "We haven't compared a gradient at Pt with measurement, so the known error doesn't cover it."], "caution": "Some of these results are doubtful; see the notes after them.", "structure": {"cell": {"a": 3.438, "b": 13.131, "c": 7.541}, "sites": [["Y", "2a", 0, 0, 0], ["Sc", "4d", 0, 0.2108, 0.3679], ["Pt", "4e", 0.5, 0.1723, 0.0817], ["In", "2b", 0.5, 0, 0.3529], ["In", "4e", 0.5, 0.1194, 0.694]], "relaxed_in": "r²SCAN", "starting_structure": "a calculated one from the Open Quantum Materials Database"}, "values": {"sites": {"Y": {"Vzz_1e21_V_per_m2": 7.14, "asymmetry": 0.57}, "Sc": {"Vzz_1e21_V_per_m2": 3.77, "asymmetry": 0.34, "isotope": "45Sc", "quadrupole_coupling_size_MHz": 20.0, "highest_NQR_line_MHz": 4.24}, "Pt": {"Vzz_1e21_V_per_m2": 26.5, "asymmetry": 0.12, "Vzz_axis": "along a"}, "In1": {"Vzz_1e21_V_per_m2": -7.92, "asymmetry": 0.61, "isotope": "115In", "quadrupole_coupling_size_MHz": 148, "highest_NQR_line_MHz": 23.9}, "In2": {"Vzz_1e21_V_per_m2": -10.6, "asymmetry": 0.51, "isotope": "115In", "quadrupole_coupling_size_MHz": 199, "highest_NQR_line_MHz": 32.4}}}, "ground_state": {"method": "r²SCAN", "program": "dft", "energy_above_hull_meV_per_atom": 29, "magnetic_order": "none"}, "notes_on_the_results": {"notes": ["By Löwdin's projections in the DFT code, Pt's d orbitals hold 9.03 electrons, and dxy + dx²−y² − (dxz + dyz)/2 − dz² is −0.02, with z along the axis of Vzz. These counts move charge from anions to cations, so they compare only between sites with like neighbours, and to about 0.03 electron. A positive imbalance makes Vzz more positive, but uneven p orbitals, which aren't counted, often outweigh it.", "The gradient at Pt is what is left of large parts that cancel.", "At Y, Sc, In1 and In2, a coarser mesh of k-points may change the gradient by up to a quarter, or by 0.04 × 10²¹ V/m² where it is small."]}, "run_times": {"this_property": ["r²SCAN single point with electric field gradients (8 atoms, 2,304 k-points): 1.8 min on 4 vCPUs (Intel Xeon).", "r²SCAN single point with electric field gradients on a coarser k-mesh as a check (8 atoms, 1,200 k-points): 95 s on 4 vCPUs (Intel Xeon).", "r²SCAN single point (8 atoms, 540 k-points): 40 s on 4 vCPUs (AMD EPYC).", "Together these used 16 vCPU-minutes."]}}